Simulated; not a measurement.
{"formula": "SrAu3Sb", "space_group": "Cmcm", "property": "plasma frequency and Fermi velocity", "method": {"name": "r²SCAN+rVV10", "program": "The DFT code and BoltzTraP2 26.3.1", "known_error": "In our tests on 28 metals, its plasma frequencies missed the measured ones by 13% in the median and were mostly too high, most of all in the magnets Fe and FeSn, at 1.7 and 2.6 times the measured."}, "notes": ["BoltzTraP2 interpolated the bands from 999 irreducible k-points. The sums over the Fermi surface are at 300 K, without spin–orbit coupling. The plasma frequency is Drude's, unscreened. All electrons are taken to have one mean free path λ, which isn't calculated. Correlations that make electrons heavier are left out."], "structure": {"cell": {"a": 6.564, "b": 11.1, "c": 6.563}, "sites": [["Sr", "4c", 0, 0.2501, 0.25], ["Au", "4c", 0, 0.8399, 0.25], ["Au", "8e", 0.2111, 0, 0], ["Sb", "4c", 0, 0.606, 0.25]], "relaxed_in": "r²SCAN+rVV10", "starting_structure": "a calculated one from the Alexandria database"}, "values": {"plasma_frequency_eV": 2.92, "rms_fermi_velocity_1e5_m_per_s": 4.73, "resistivity_times_mean_free_path_1e-16_ohm_m2": 29.3, "lowest_plasma_frequency_eV": 2.82, "highest_plasma_frequency_eV": 2.97, "resistivity_times_mean_free_path_along_best_axis_1e-16_ohm_m2": 25.7, "resistivity_times_mean_free_path_along_worst_axis_1e-16_ohm_m2": 35.5}, "ground_state": {"method": "r²SCAN+rVV10", "program": "dft", "energy_above_hull_meV_per_atom": 78, "magnetic_order": "none"}, "notes_on_the_results": {"notes": ["The plasma frequency is 2.97 eV along a, 2.97 along b and 2.82 along c, with a root mean square of 2.92. On their own k-mesh, these sums have 0.35 states per eV and atom at the Fermi level.", "The resistivity times λ is 25.7 × 10⁻¹⁶ Ω m² along a, 28.3 along c and 35.5 along b, with a harmonic mean of 29.3."]}, "run_times": {"this_property": ["r²SCAN+rVV10 single point with band energies, 7 runs (10 atoms, 180 k-points): from 10 s (bands at 60 k-points) to 34 s (bands at 320 k-points) on 16 vCPUs, summing to 2.6 min.", "BoltzTraP2, band interpolation and Boltzmann transport, 4 runs (10 atoms): from 4 s (5 bands, 60 irreducible k-points) to 10 s (6 bands, 999 irreducible k-points) on 4 vCPUs (AMD EPYC), summing to 27 s.", "Together these used 43 vCPU-minutes."]}}